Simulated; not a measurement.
{"formula": "BiMnVO5", "space_group": "P-1", "property": "pair of antisites", "of": {"defect": "Bi and Mn on each other's sites", "charge": 0}, "method": {"name": "r²SCAN+U (U = 1.7 eV on Mn and 1 eV on V) supercell, relaxed in a fixed cell", "program": "dft", "known_error": "It wasn't checked against measurement; in our tests larger cells changed it by up to 0.52 eV, and may change it by more where the two atoms aren't neighbours or leave their sites."}, "notes": ["Two nearby atoms of unlike elements, from among Bi, Mn and V, were exchanged in an antiferromagnetic supercell of 96 atoms that repeats every 10.7 Å, and all atoms were relaxed in the fixed cell.", "Only the neutral defect was calculated, though in a crystal with a gap a charged one may cost less.", "The values leave out spin–orbit coupling.", "The remaining notes are on the crystal's structure and ground state.", "In our tests on oxides, the gap in r²SCAN with a U missed measured ones by 0.5 eV on average, and was about as often too wide as too narrow.", "r²SCAN+U can choose the wrong magnetic order, or give one to a crystal that really has none."], "caution": "Some of these results are doubtful; see the notes after them.", "structure": {"cell": {"a": 5.371, "b": 6.926, "c": 7.005, "alpha": 109.93, "beta": 107.81, "gamma": 96.54}, "sites": [["Bi", "2i", 0.0987, 0.2582, 0.0351], ["Mn", "2i", 0.3275, 0.868, 0.7252], ["V", "2i", 0.341, 0.3195, 0.6152], ["O", "2i", 0.0916, 0.2828, 0.3714], ["O", "2i", 0.2229, 0.1602, 0.7293], ["O", "2i", 0.2636, 0.9994, 0.0506], ["O", "2i", 0.3818, 0.7438, 0.4253], ["O", "2i", 0.4311, 0.5851, 0.7892]], "relaxed_in": "r²SCAN+U (U = 1.7 eV on Mn and 1 eV on V)", "starting_structure": "a calculated one from the Materials Project"}, "values": {"energy_to_exchange_two_nearby_atoms_eV": 1.01}, "ground_state": {"method": "r²SCAN+U", "program": "dft", "energy_above_hull_meV_per_atom": 0, "magnetic_order": "antiferromagnetic"}, "notes_on_the_results": {"notes": ["The cheapest pair is Bi–Mn (3.45 Å), whose exchange takes 1.01 eV.", "The mean distance to the atoms that were nearest to each site goes from 2.26 to 2.13 Å with Mn on Bi's site (4 O) and from 2.18 to 2.35 Å with Bi on Mn's site (6 O, which end at 2.21 to 2.51 Å). The distances that shorten by 0.4 Å or more, to under 3.6 Å, are 1 Bi–O from 3.33 to 2.88 Å and 1 Bi–O from 3.57 to 3.08 Å.", "The exchanged atoms' moments: Mn +4.1 μB, against +4.2 on its own site. Each is counted in a sphere whose size follows the atom's shortest bond, so part of a change can come from that. The crystal's gap in r²SCAN+U is 2.14 eV, and the swap leaves no level deep in it, and no free electrons or holes.", "With a U, electrons can settle in several states. Those beside the swap weren't fully searched, and no start moved an electron between atoms, so a lower state may have been missed.", "A learned potential (PET-OMat) gave DFT its first guesses, and found no other low minimum by pushing the atoms around this pair, leaving aside any in which it goes back. Also relaxed: Bi–Mn (3.42 Å), 0.11 eV higher; Bi–Mn (3.40 Å), 0.14 eV higher. Further pairs were relaxed only with that potential, which puts Mn–V (3.40 Å), Bi–V (3.69 Å), Mn–V (3.46 Å) and 4 more higher, though it can misrank them."]}, "run_times": {"this_property": ["The learned potential PET-OMat, relaxations of a supercell with an antisite pair (96 atoms, 10 defect positions): 3.0 min on 16 vCPUs (AMD EPYC).", "r²SCAN+U relaxation in a fixed cell, 4 runs (96 atoms, 8 k-points, spin-polarised, 6 steps): 3.0 to 5.2 min each on 16 vCPUs (Intel Xeon), summing to 16 min.", "r²SCAN+U single point, 8 runs (spin-polarised): from 18 s (32 atoms, 24 k-points) to 4.8 min (96 atoms, 18 k-points) on 16 vCPUs, summing to 14 min.", "Together these used 8.8 vCPU-hours.", "Its runs, timed or not, include those on the perfect crystal."]}}